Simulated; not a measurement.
{"formula": "Rb2MgBrCl3", "space_group": "Immm", "property": "electric field gradients and quadrupole couplings", "method": {"name": "r²SCAN+rVV10", "program": "dft", "known_error": "In our tests on 74 crystals, 83 quadrupole couplings of various elements lay typically 10% from the measured ones, and within 25% four times in five, though small ones can be far off."}, "notes": ["The gradients are for atoms at rest. Vzz is the tensor's principal value of largest size. A coupling is the size of eQVzz/h, for the isotope's tabulated quadrupole moment Q (Stone, IAEA, INDC(NDS)-0833, 2021). A site's number counts its element's sites in the structure's order.", "The remaining notes are on the crystal's structure and ground state.", "The gap of a halide in r²SCAN+rVV10 is typically 25 to 35% too narrow, by our tests."], "values": {"sites": {"Rb": {"Vzz_1e21_V_per_m2": -1.63, "asymmetry": 0.21, "isotope": "87Rb", "quadrupole_coupling_size_MHz": 5.25, "highest_NQR_line_MHz": 2.64}, "Mg": {"Vzz_1e21_V_per_m2": -0.59, "asymmetry": 0.77, "isotope": "25Mg", "quadrupole_coupling_size_MHz": 2.82, "highest_NQR_line_MHz": 0.776}, "Br": {"Vzz_1e21_V_per_m2": 15.1, "asymmetry": 0.09, "isotope": "79Br", "quadrupole_coupling_size_MHz": 112, "highest_NQR_line_MHz": 56.3}, "Cl1": {"Vzz_1e21_V_per_m2": 7.85, "asymmetry": 0.18, "Vzz_axis": "along a (towards a neighbouring Mg)", "isotope": "35Cl", "quadrupole_coupling_size_MHz": 15.5, "highest_NQR_line_MHz": 7.8}, "Cl2": {"Vzz_1e21_V_per_m2": 4.32, "asymmetry": 0.13, "Vzz_axis": "along c (towards a neighbouring Mg)", "isotope": "35Cl", "quadrupole_coupling_size_MHz": 8.54, "highest_NQR_line_MHz": 4.28}}}, "structure": {"cell": {"a": 4.965, "b": 5.226, "c": 16.144}, "sites": [["Rb", "4i", 0, 0, 0.3546], ["Mg", "2a", 0, 0, 0], ["Br", "2d", 0.5, 0, 0.5], ["Cl", "2b", 0, 0.5, 0.5], ["Cl", "4i", 0, 0, 0.1553]], "relaxed_in": "r²SCAN+rVV10", "starting_structure": "a calculated one from the Alexandria database"}, "ground_state": {"method": "r²SCAN+rVV10", "program": "dft", "energy_above_hull_meV_per_atom": 40, "magnetic_order": "none"}, "notes_on_the_results": {"notes": ["By Löwdin's projections, Cl1's p orbital along the axis of Vzz holds 1.87 electrons, and the two across it 1.96 each on average; Cl2's p orbital along the axis of Vzz holds 1.89 electrons, and the two across it 1.95 each on average. These counts move charge from anions to cations, so they compare only between sites with like neighbours, and to about 0.03 electron. In our tests an imbalance of under 0.2 electron followed the gradient poorly."]}, "run_times": {"this_property": ["r²SCAN+rVV10 single point with electric field gradients (7 atoms, 200 k-points): 29 s on 4 vCPUs (Intel Xeon).", "r²SCAN+rVV10 single point (7 atoms, 200 k-points): 26 s on 4 vCPUs (Intel Xeon).", "Together these used 3.7 vCPU-minutes."]}}